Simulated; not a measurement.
{"formula": "Ag2ZnSnTe4", "space_group": "I-4", "property": "surface energy and band edges", "of": {"face": "(0 0 1)", "terminations": ["half a plane of AgZn, with 2 Te at 1.48 Å beneath it as cut", "half a plane of AgZn, with 2 Te at 1.48 Å beneath it as cut"]}, "method": {"name": "r²SCAN+rVV10 on a slab, with HSE06 for the band edges that are marked so", "program": "dft", "known_error": "In our tests on ten faces, ionisation energies were on average 0.4 eV off in HSE06 and 0.8 in r²SCAN, and up to 1.1 and 1.7 too low (MgO), and seven faces' affinities 0.3 and 0.4 eV off on average, and up to 0.9 and 1.2; the surface energy is untested."}, "notes": ["The band edges are the crystal's own, and leave out the face's states in the gap, which either side may hold.", "The cut leaves half of one plane on each side, and a face that ends in a whole plane can have very different values.", "The cut breaks 4.9 Ag–Te (2.76 Å) and 4.9 Zn–Te (2.63 Å) bonds per nm², for the two new faces together.", "The slab's two sides end in the same planes, but their atoms may lie differently, so its energy and stress are their means, and any pair of numbers has one for each.", "The slab is bare and stoichiometric. A learned potential (PET-OMat) chose its cut and starting positions, from which r²SCAN+rVV10 relaxed it, with its middle held. A reconstruction may have been missed.", "The remaining notes are on the crystal's structure and ground state.", "The ground state's two gaps alone don't show whether spin–orbit coupling has inverted the bands.", "r²SCAN+rVV10 puts Cu's and Ag's filled d levels too high, so such a compound's gap is typically 0.6 to 1.1 eV too narrow, and can close.", "With spin–orbit coupling a gap in r²SCAN+rVV10 is usually too narrow, unless the bands are inverted, so it needn't be nearer the real one than the gap without."], "caution": "Some of these results are doubtful; see the notes after them.", "structure": {"cell": {"a": 6.388, "c": 12.38}, "sites": [["Ag", "2a", 0, 0, 0], ["Ag", "2c", 0, 0.5, 0.25], ["Zn", "2b", 0, 0, 0.5], ["Sn", "2d", 0, 0.5, 0.75], ["Te", "8g", 0.241, 0.2419, 0.3806]], "relaxed_in": "r²SCAN+rVV10", "starting_structure": "a calculated one, made by putting other elements into a structure from the Materials Project or the Crystallography Open Database and relaxing it with the learned potential PET-OMat", "slab": {"atoms": 64, "thickness_A": 24.8, "surface_cell": {"a": 9.03, "b": 9.03, "gamma": 90.0}}}, "values": {"mean_surface_energy_J_per_m2": 0.59, "ionisation_energy_eV": [5.01, 4.42], "electron_affinity_eV": [4.57, 3.99], "ionisation_energy_hse06_eV": [5.25, 4.59], "electron_affinity_hse06_eV": [4.37, 3.71], "filled_surface_states_above_valence_top_eV": 0.14, "mean_tensile_surface_stress_averaged_over_directions_N_per_m": 0.2, "outer_atoms_move_out_from_slab_middle_A": [{"Ag": -1.51, "Zn": -1.7}, {"Ag": -0.56, "Zn": -1.01}]}, "ground_state": {"method": "r²SCAN+rVV10", "program": "dft", "energy_above_hull_meV_per_atom": 18, "magnetic_order": "none"}, "notes_on_the_results": {"notes": ["Relaxing moves Zn atoms by up to 1.7 Å, so the values are of a face that has rearranged, and may no longer end as it was cut.", "The values leave out spin–orbit coupling, which takes the crystal's gap from 0.43 to 0.25 eV, and can move both band edges. If it inverts the bands, the real face may have states that cross the gap.", "Another cut of this face, which the learned potential puts about as low or lower, wasn't calculated to the end or failed a check."]}, "run_times": {"this_property": ["The learned potential PET-OMat, first guess at the structure, which DFT may not use (8 atoms): 8 s on 4 vCPUs (Intel Xeon).", "The learned potential PET-OMat, screening and relaxations of candidate slabs, 4 runs (at most 128 atoms): from 38 s (1 face) to 6.0 min (14 faces) on 16 vCPUs, summing to 9.6 min.", "r²SCAN+rVV10 single point, 33 runs: from 25 s (24 atoms, 9 k-points, cell with vacuum) to 7.6 min (80 atoms, 24 k-points, cell with vacuum) on 16 vCPUs, summing to 69 min.", "r²SCAN+rVV10 single point, 5 runs (8 atoms): from 32 s (128 k-points) to 5.0 min (891 k-points) on 4 vCPUs, summing to 7.6 min.", "r²SCAN+rVV10 relaxation in a fixed cell (24 atoms, 9 k-points, cell with vacuum, 10 steps): 4.3 min on 4 vCPUs (Intel Xeon 6975P-C).", "r²SCAN+rVV10 relaxation in a fixed cell, 4 runs (cell with vacuum): from 60 s (24 atoms, 25 k-points, 5 steps) to 2.5 min (40 atoms, 25 k-points, 5 steps) on 16 vCPUs (AMD EPYC), summing to 7.5 min.", "HSE06 single point with band energies (8 atoms, 75 k-points, bands at 1 k-point): 34 s on 16 vCPUs (AMD EPYC).", "HSE06 single point, 2 runs: 99 s (8 atoms, 75 k-points) and 17 min (24 atoms, 9 k-points, cell with vacuum) on 16 vCPUs (AMD EPYC).", "HSE06 single point (48 atoms, 4 k-points, cell with vacuum): 53 min on 32 vCPUs (AMD EPYC).", "r²SCAN+rVV10 single point with band energies (8 atoms, 75 k-points, bands at 1 k-point): 11 s on 4 vCPUs (AMD EPYC).", "r²SCAN+rVV10 single point with band energies (64 atoms, 16 k-points, bands at 14 k-points, cell with vacuum): 2.5 min on 16 vCPUs (AMD EPYC).", "Together these used 58 vCPU-hours.", "These runs were for 8 cuts of its faces together."]}}